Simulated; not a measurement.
{"formula": "Ba3YAs3", "space_group": "P2_1/c", "property": "Bader charges", "method": {"name": "r²SCAN+rVV10, with Bader's analysis of the density", "program": "our DFT code", "known_error": "In our tests on over 100 crystals, our DFT code's and VASP's mean charges of an element differed by 0.01 e in the median, and by about 0.3 e at most, in perchlorates, where our DFT code's match a calculation with all the electrons."}, "notes": ["Sites are numbered by element in the order of the structure's list, and are given only where an element's atoms differ by 0.05 e or more.", "A Bader charge is not an oxidation state: in a salt it's usually smaller, and in an alloy it also counts how the atoms share the space.", "Our own script averages the atoms' charges, and gives any maximum of the density on a bond between two like atoms of a non-metal or metalloid to those atoms.", "The remaining notes are on the crystal's structure and ground state.", "The gap in r²SCAN+rVV10 is typically 20 to 30% too narrow, by our tests."], "values": {"mean_charges_e": {"Ba": 1.33, "Y": 1.67, "As": -1.88}, "charges_of_unlike_sites_e": {"Ba1": 1.33, "Ba2": 1.28, "Ba3": 1.36}, "mean_basin_volumes_Å3": {"Ba": 31.6, "Y": 17.7, "As": 48.6}}, "structure": {"cell": {"a": 9.507, "b": 8.279, "c": 13.18, "beta": 94.72}, "sites": [["Ba", "4e", 0.0818, 0.1585, 0.1338], ["Ba", "4e", 0.3313, 0.7345, 0.796], ["Ba", "4e", 0.3969, 0.2318, 0.9221], ["Y", "4e", 0.1648, 0.594, 0.0569], ["As", "4e", 0.0999, 0.0469, 0.3674], ["As", "4e", 0.2638, 0.6026, 0.5175], ["As", "4e", 0.368, 0.0822, 0.6673]], "relaxed_in": "r²SCAN+rVV10", "starting_structure": "a calculated one from the Alexandria database"}, "ground_state": {"method": "r²SCAN+rVV10", "program": "our DFT code", "energy_above_hull_meV_per_atom": 74, "magnetic_order": "none"}, "run_times": {"this_property": ["Our DFT code, r²SCAN+rVV10 single point with Bader charges (28 atoms, 36 k-points): 27 s on 16 vCPUs (AMD EPYC)."]}}